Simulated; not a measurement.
{"molecule": "Sn(O)Me2", "what": "The cross section and rate for the ionisation of dimethyloxotin by electrons, with its polarisability, in the gas", "formula": "C2H6OSn", "ligands": {"Me": "methyl"}, "about": "Each species is calculated as one molecule in vacuum, in its lowest form found. Molecules are chosen to fill series, and some have never been made.", "series": ["The ions of M(O)Me2, in the gas", "The ions of Sn(O)X2, in the gas", "The ions of Sn(O)Meₙ, in the gas"], "method": {"structure": "The lowest form found of the neutral, a singlet, from starts that the learned potential OrbMol-v2 proposed. It was relaxed in ωB97X-D3(BJ), in PySCF.", "cross_section": "The binary-encounter-Bethe (BEB) model of Kim and Rudd (Phys. Rev. A 50, 3954), a formula with no fitted constant, on the binding and kinetic energies of Hartree–Fock orbitals from PySCF 2.15.1. Those are in def2-TZVP. The level with the largest share (89%) of the orbital that ωB97X-D3(BJ)'s ion lacks is moved to ωB97M-V's vertical ionisation energy, as is any that lies above that, and the others keep Hartree–Fock's energies, which are often too deep. The rates depend strongly on those levels, so they're rougher than the peak. It's the total over all the ions that a collision gives, but leaves out excitation followed by autoionisation. Orbitals of like energies are listed together. Atoms beyond Ne have that basis uncontracted, and SBKJC core potentials, after Huo and Kim (Chem. Phys. Lett. 319, 576). Ionisation from those cores is left out.", "on_G₀W₀'s_levels": "The same sum, on ωB97X-D3(BJ)'s orbitals in that basis, with their binding energies from PySCF's G₀W₀ (density-fitted, by analytic continuation), and with no level moved. Each estimates a band of the photoelectron spectrum, without spin–orbit coupling, though beyond about 20 eV a real band often breaks up into satellites. Levels that DFT puts deeper than 40 eV only keep DFT's energies, and are marked so. A level's make-up is Löwdin's, in the free atoms' orbitals.", "dipole_and_polarisability": "ωB97M-V without its VV10 term, in PySCF, with all electrons in x2c-TZVPPall and diffuse functions. The polarisability is the electronic part alone, from the dipole in small static fields."}, "checks_against_measurements": ["On 13 measured peak cross sections of main-group molecules (etchants, CO2 and halides of Si, Ga, Ge and Sn), BEB on Hartree–Fock's levels is off by a mean of 1.54 Å² (20.6%), and it misses the limits that were set beforehand (20% in values, 50% in their differences, and 85% of those with the right sign). Its mean signed error is -9.8%, and its largest is 3.71 Å². Its differences between related molecules are 38% off, and 10 of the 11 that are clearly not zero have the right sign. On those 13, BEB on G₀W₀'s levels is off by 22.7%, and misses the limits too. On 7 more (alcohols, oxides of nitrogen and C2H2), which are too few to judge, the two are off by 12.5% and 20.6%, or 16.1% and 19.5% with a rough value for SiMe4.", "The rates, and the cross sections away from the peak, aren't checked.", "On 240 measured photoelectron bands up to 20 eV, of 50 small closed-shell molecules with no metal (matched in order), G₀W₀ is off by a mean of 0.24 eV (1.6%) and at most 1.0 eV, which passes the limit of 3% that was set beforehand. On 58 measured first bands of closed shells, many with heavy atoms, G₀W₀ is off by a mean of 0.15 eV (1.3%) and at most 0.5 eV, which passes the limit of 3% that was set beforehand. Radicals' aren't checked.", "On 16 measured polarisabilities (of hydrides, halides, three metallocenes and OsO4), ωB97M-V is off by a mean of 0.31 Å³ (3.6%), which passes the limit of 6% that was set beforehand, as do its trends. It had no case like this one, so this counts as unchecked."], "vertical_ionisation_energy_eV": {"ωB97M-V": 8.5, "PBE0-D3(BJ)": 8.39, "r²SCAN-D4": 8.42, "B2GP-PLYP-D3(BJ)": 8.72, "CCSD(T)": 8.74}, "Hartree–Fock_orbitals_[binding_eV,kinetic_eV,electrons]": [[10.2, 49.1, 4, "moved to the ionisation energy"], [11.2, 47.1, 2], [12.2, 31.7, 2], [15.9, 25.6, 8], [16.2, 22.2, 2], [26.1, 32.3, 4], [31.1, 73.4, 2], [306.0, 435.9, 4], [557.0, 794.8, 2]], "BEB_cross_section_Å²": {"10 eV": 0.444, "12 eV": 1.1, "15 eV": 2.32, "20 eV": 4.84, "30 eV": 8.44, "50 eV": 11.3, "70 eV": 11.9, "100 eV": 11.5, "200 eV": 9.02, "500 eV": 5.25, "1000 eV": 3.17}, "its_peak": {"eV": 72, "Å²": 11.9}, "BEB_rate_coefficient_for_Maxwellian_electrons_m³_per_s": {"kT = 2 eV": {"value": 5.6e-16, "with_the_methods'_highest_and_lowest_ionisation_energies": [4.9e-16, 6e-16]}, "kT = 3 eV": {"value": 3.5e-15, "with_the_methods'_highest_and_lowest_ionisation_energies": [3.2e-15, 3.7e-15]}, "kT = 5 eV": {"value": 1.9e-14, "with_the_methods'_highest_and_lowest_ionisation_energies": [1.8e-14, 2e-14]}, "kT = 10 eV": {"value": 8.9e-14, "with_the_methods'_highest_and_lowest_ionisation_energies": [8.6e-14, 9e-14]}}, "on_G₀W₀'s_levels": {"G₀W₀_levels_[binding_eV,kinetic_eV,electrons,make-up]": [[8.9, 55.0, 2, "81% O 2p"], [9.3, 48.4, 2, "80% O 2p"], [10.4, 50.1, 2, "69% O 2p"], [11.4, 28.5, 2, "61% C 2p"], [15.0, 26.1, 8, "59% C 2p, 36% H 1s"], [15.1, 22.6, 2, "46% C 2p, 31% Sn 5s"], [23.0, 33.2, 4, "52% C 2s, 38% H 1s"], [25.8, 73.2, 2, "81% O 2s"], [280.0, 435.5, 4, "99% C 1s", "DFT's"], [520.8, 794.0, 2, "100% O 1s", "DFT's"]], "BEB_cross_section_Å²": {"10 eV": 0.218, "12 eV": 0.921, "15 eV": 2.17, "20 eV": 5.09, "30 eV": 8.98, "50 eV": 12.0, "70 eV": 12.5, "100 eV": 12.1, "200 eV": 9.45, "500 eV": 5.49, "1000 eV": 3.31}, "its_peak": {"eV": 70, "Å²": 12.5}, "BEB_rate_coefficient_for_Maxwellian_electrons_m³_per_s": {"kT = 2 eV": 4.5e-16, "kT = 3 eV": 3.2e-15, "kT = 5 eV": 1.9e-14, "kT = 10 eV": 9.3e-14}, "agreement": "Its first level, at 8.86 eV, is 4% above ωB97M-V's vertical ionisation energy. Its peak is 5% above that on Hartree–Fock's levels, and its rate at kT = 3 eV is 8% below theirs."}, "in_ωB97M-V": {"dipole_moment_D": 5.65, "mean_polarisability_Å³": 10.3}, "atoms_in_ωB97X-D3(BJ)_Å": "Sn 0.000 0.000 0.000; O 0.953 -0.571 -1.445; C -2.041 -0.505 0.350; H -2.412 -1.114 -0.473; H -2.125 -1.062 1.285; H -2.638 0.405 0.435; C 0.807 1.245 1.530; H 1.827 1.523 1.271; H 0.195 2.143 1.639; H 0.804 0.707 2.479", "run_times": ["ωB97X-D3(BJ) relaxations of a neutral species, with its vibrations, and its single points in four functionals and with spin–orbit coupling, and its ions at that structure, its Hartree–Fock orbitals and its dipole in small fields, in PySCF (10 atoms): 518 s on 4 vCPUs (AMD EPYC).", "ωB97X-D3(BJ) single points of a neutral and its cation, with the neutral's Hartree–Fock orbitals and G0W0 levels, in PySCF (10 atoms): 52 s on 4 vCPUs (Intel Xeon)."]}